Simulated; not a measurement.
{"formula": "SrCuO2", "space_group": "P4/mmm", "property": "core-level shift in X-ray photoemission", "of": {"line": "O 1s", "reference": "IrO₂, in space group 136"}, "method": {"name": "r²SCAN without spin–orbit coupling, with a core electron lifted to the Fermi level on one atom in a supercell of 64 atoms, and the valence electrons relaxed (ΔSCF). Our own script subtracts the reference crystal's result", "program": "VASP 6.6.1", "known_error": "Our only tests on magnets were ten lines of Fe, Co, Ni, NiO, Co₃Sn₂S₂, CuBi₂O₄ and VN (to which r²SCAN gives moments), of which divalent Cu's lay 1.5 eV below the measured one, and the others from 0.7 below to 0.4 above, while in ionic oxides without moments most lines were about 1 eV too high."}, "notes": ["The spins were started in the crystal's antiferromagnetic order. The reference, IrO₂, is calculated with no moments allowed, so any shift includes what the moments themselves do.", "A positive shift is a higher binding energy than the reference's. The initial-state part is from the level's depth in the ground state, and the screening part is positive where the hole is screened less well than in the reference. Satellites, vibrations and surfaces are left out.", "The level's depth is from the crystal's own cell, and the screening part from two runs of the supercell with the same settings, with the hole and without. There the hole's atom is a species of its own, and the others may have softer PAW files.", "The reference was calculated at its measured structure.", "The remaining notes are on the crystal's structure and ground state.", "Without a U, r²SCAN can turn an insulating oxide or halide with moments into a metal.", "r²SCAN can give a metal moments that are too large, or that the real one lacks, and can choose the wrong order."], "caution": "Some of these results are doubtful; see the notes after them.", "values": {"binding_energy_from_the_fermi_level_eV": 528.15, "binding_energy_shift_eV": -1.85, "initial_state_part_eV": -2.42, "screening_part_eV": 0.58, "counted_from": "the Fermi level", "reference_counted_from": "the Fermi level"}, "structure": {"cell": {"a": 3.909, "c": 3.445}, "sites": [["Sr", "1a", 0, 0, 0], ["Cu", "1d", 0.5, 0.5, 0.5], ["O", "2e", 0, 0.5, 0.5]], "relaxed_in": "r²SCAN", "starting_structure": "a calculated one from the Open Quantum Materials Database"}, "ground_state": {"method": "r²SCAN", "program": "our DFT code", "energy_above_hull_meV_per_atom": 9, "magnetic_order": "antiferromagnetic"}, "notes_on_the_results": {"notes": ["A magnetic oxide or halide that has no gap here may be a false metal, whose orbitals can rearrange throughout the supercell once the hole lowers the symmetry, and so make the hole too cheap. A cell of 32 atoms gives the same cost within 0.1 eV, which shows no sign of such a rearrangement. It doesn't tell whether the real crystal has a gap.", "The remaining notes are on the crystal's structure and ground state.", "The crystal lies 9 meV per atom above another structure of this formula, one from the Materials Project in space group Cmcm."]}, "run_times": {"this_property": ["VASP, r²SCAN ground state with its core levels, 2 runs: 61 s (6 atoms, 1,408 k-points) and 4.1 min (16 atoms, 512 k-points, spin-polarised) on 16 vCPUs (AMD EPYC).", "VASP, r²SCAN ΔSCF core-level binding energy from a ground state and a core-hole run, 3 runs: from 9.1 min (32 atoms, 72 k-points, spin-polarised) to 39 min (64 atoms, 36 k-points, spin-polarised) on 16 vCPUs (Intel Xeon), summing to 62 min.", "Together these used 18 vCPU-hours.", "Its runs, timed or not, include those on its reference."]}}